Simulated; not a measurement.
{"formula": "TiVSe2I2", "space_group": "Imm2", "property": "electric field gradients and quadrupole couplings", "method": {"name": "r²SCAN+rVV10", "program": "dft", "known_error": "In our tests on 74 crystals, none a known magnet or with a U, 83 quadrupole couplings lay typically 10% from the measured ones, but small ones can be far off, and in four salts with nearly degenerate d orbitals Fe's Mössbauer splittings were mostly 1.6 to 3 times too large."}, "notes": ["The gradients are for atoms at rest. Vzz is the tensor's principal value of largest size. A coupling is the size of eQVzz/h, for the isotope's tabulated quadrupole moment Q (Stone, IAEA, INDC(NDS)-0833, 2021). A site's number counts its element's sites in the structure's order.", "Spin–orbit coupling is left out, which can move the gradients at and beside I. In our tests it moved some heavy elements' by next to nothing, and Bi's in Bi₂Se₃ by over half.", "The gradients are those of the magnetic state, whose order, uneven filling of the orbitals or slight distortion can give a site a gradient or an asymmetry that the structure's symmetry forbids. Where it makes a site's atoms differ, the largest is given. An NQR line leaves out the hyperfine field of that order, which would split it.", "The remaining notes are on the crystal's structure and ground state.", "Without a U, the gap in r²SCAN+rVV10 of a compound with moments on an open d shell can be several times too narrow.", "r²SCAN+rVV10 can choose the wrong magnetic order, or give one to a crystal that really has none."], "caution": "Some of these results are doubtful; see the notes after them.", "structure": {"cell": {"a": 7.6, "b": 7.67, "c": 10.869}, "sites": [["Ti", "4d", 0, 0.2062, 0], ["V", "4c", 0.2116, 0, 0.2152], ["Se", "4c", 0.2484, 0, 0.9803], ["Se", "4d", 0, 0.25, 0.2248], ["I", "4c", 0.2502, 0, 0.4758], ["I", "4d", 0, 0.2572, 0.7295]], "relaxed_in": "r²SCAN+rVV10", "starting_structure": "a calculated one, made by putting other elements into a structure from the Materials Project or the Crystallography Open Database and relaxing it with the learned potential PET-OMat"}, "values": {"sites": {"Ti": {"Vzz_1e21_V_per_m2": 2.91, "asymmetry": 0.54, "isotope": "49Ti", "quadrupole_coupling_size_MHz": 17.4, "highest_NQR_line_MHz": 3.62}, "V": {"Vzz_1e21_V_per_m2": 3.0, "asymmetry": 0.94, "isotope": "51V", "quadrupole_coupling_size_MHz": 3.78, "highest_NQR_line_MHz": 0.732}, "Se1": {"Vzz_1e21_V_per_m2": 7.9, "asymmetry": 0.54}, "Se2": {"Vzz_1e21_V_per_m2": -7.81, "asymmetry": 0.6}, "I1": {"Vzz_1e21_V_per_m2": -15.8, "asymmetry": 0.21, "Vzz_axis": "at 65° to its shortest bond (to V)", "isotope": "127I", "quadrupole_coupling_size_MHz": 262, "highest_NQR_line_MHz": 78.0}, "I2": {"Vzz_1e21_V_per_m2": -15.3, "asymmetry": 0.25, "Vzz_axis": "at 63° to its shortest bond (to V)", "isotope": "127I", "quadrupole_coupling_size_MHz": 255, "highest_NQR_line_MHz": 75.7}}}, "ground_state": {"method": "r²SCAN+rVV10", "program": "dft", "energy_above_hull_meV_per_atom": 16, "magnetic_order": "ferromagnetic"}, "notes_on_the_results": {"notes": ["By Löwdin's projections, I1's p orbital along the axis of Vzz holds 1.82 electrons, and the two across it 1.73 each on average; I2's p orbital along the axis of Vzz holds 1.82 electrons, and the two across it 1.73 each on average. These counts move charge from anions to cations, so they compare only between sites with like neighbours, and to about 0.03 electron. In our tests an imbalance of under 0.2 electron followed the gradient poorly.", "Where the asymmetry is near 1, Vzz's sign and axis say little."]}, "run_times": {"this_property": ["r²SCAN+rVV10 single point with electric field gradients (12 atoms, 5×5×5 k-mesh, spin-polarised): 57 s on 16 vCPUs (Intel Xeon).", "r²SCAN+rVV10 single point (12 atoms, 5×5×5 k-mesh, spin-polarised): 67 s on 16 vCPUs (Intel Xeon).", "Together these used 33 vCPU-minutes."]}}